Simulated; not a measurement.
{"formula": "Sr3Al2O6", "space_group": "I4/mmm", "property": "Bader charges", "method": {"name": "r²SCAN, with Bader's analysis of the density", "program": "our DFT code", "known_error": "In our tests on over 100 crystals, our DFT code's and VASP's mean charges of an element differed by 0.01 e in the median, and by about 0.3 e at most, in perchlorates, where our DFT code's match a calculation with all the electrons."}, "notes": ["A Bader charge is not an oxidation state: in a salt it's usually smaller, and in an alloy it also counts how the atoms share the space.", "Our own script averages the atoms' charges, and gives any maximum of the density on a bond between two like atoms of a non-metal or metalloid to those atoms.", "The remaining notes are on the crystal's structure and ground state.", "The gap in r²SCAN is typically 20 to 30% too narrow, by our tests."], "values": {"mean_charges_e": {"Sr": 1.58, "Al": 2.55, "O": -1.64}, "mean_basin_volumes_Å3": {"Sr": 15.6, "Al": 3.7, "O": 14.6}}, "structure": {"cell": {"a": 3.75, "c": 20.174}, "sites": [["Sr", "2a", 0, 0, 0], ["Sr", "4e", 0, 0, 0.1826], ["Al", "4e", 0, 0, 0.396], ["O", "4e", 0, 0, 0.307], ["O", "8g", 0, 0.5, 0.0858]], "relaxed_in": "r²SCAN", "starting_structure": "a calculated one from the Alexandria database"}, "ground_state": {"method": "r²SCAN", "program": "our DFT code", "energy_above_hull_meV_per_atom": 43, "magnetic_order": "none"}, "run_times": {"this_property": ["Our DFT code, r²SCAN single point with Bader charges (11 atoms, 256 k-points): 8 s on 4 vCPUs (Intel Xeon)."]}}